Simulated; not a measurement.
{"formula": "NaCrF4", "space_group": "P2_1/c", "property": "relaxed structure and formation energy", "method": {"name": "r²SCAN+U (U = 1 eV on Cr)", "program": "dft", "known_error": "On oxides and halides with a U in our tests, it missed measured formation enthalpies by 0.03 eV per atom and volumes by 1% on average. Its competing phases and elements may have used any of our builds. Put on one zero, their energies agreed within 0.13 meV per atom in nine of ten, but about one magnetic run in fifty ended in another state."}, "notes": ["A learned potential took the relaxation's first steps, and DFT finished it. No distortion of lower symmetry was looked for, except any that an order of spins or orbitals brings, so the crystal may be unstable against one.", "The hull is built from a list of measured and predicted phases of these elements, in the same method. Most of those were relaxed by a learned potential and then loosely by DFT, which in a few left the potential's cell as it was.", "The energies of the metals with a U, and of O₂, F₂ and Cl₂, each have a shift that is fitted to measured formation enthalpies.", "In our tests on fluorides of Cr and Co, the method favoured the metal's higher valence by about 0.2 eV per metal atom, which bears on the energy above the hull.", "A label such as F1 counts that element's sites, in the structure's order.", "The formation energy is relative to bcc Na, Cr's fitted energy and F₂'s fitted energy.", "In our tests on five chlorides and bromides, the gap in r²SCAN with a U was up to 1.5 eV too narrow. We have tested no fluoride, whose gap may be several eV too narrow.", "r²SCAN+U can choose the wrong magnetic order, or give one to a crystal that really has none."], "caution": "Some of these results are doubtful; see the notes after them.", "values": {"formation_energy_eV_per_atom": -3.074, "energy_above_hull_meV_per_atom": 0, "band_gap_eV": 3.54, "gap_is_direct": false, "least_direct_gap_eV": 3.59, "density_g_per_cm3": 3.37, "volume_Å3_per_atom": 12.41, "magnetic_order": "antiferromagnetic", "kind_of_order_is_decided_in_this_method": true, "net_moment_μB_per_formula_unit": 0.0, "dimensions_of_bonding": 3, "is_polar": false, "nearest_neighbours_Å": {"Cr–F": 1.85, "Na–F": 2.19}, "neighbours": {"Na": "7 F at 2.19 to 2.88 Å [1 more F at 3.07 Å]", "Cr": "6 F at 1.85 to 1.96 Å [CrF₆ octahedron, angles 86 to 95°]", "F1": "1 Cr at 1.88 Å and 3 Na (1 at 2.24, 1 at 2.27 and 1 at 2.65 Å)", "F2": "1 Cr at 1.85 Å and 2 Na at 2.19 and 2.31 Å", "F3": "2 Cr at 1.93 and 1.94 Å (144° apart) and 1 Na at 2.39 Å", "F4": "2 Cr at 1.94 and 1.96 Å (143° apart) and 1 Na at 2.88 Å"}, "shortest_distances_of_other_pairs_Å": {"Na–Cr": 3.35, "Cr–Cr": 3.68, "Na–Na": 3.7}, "lowest_mixture_of_other_formulas": [{"formula": "Na3CrF6", "space_group": "P2_1/c", "share_of_atoms": 0.556, "formation_energy_eV_per_atom": -3.083, "structure_is_from": "the Materials Project"}, {"formula": "CrF3", "space_group": "R-3c", "share_of_atoms": 0.444, "formation_energy_eV_per_atom": -3.044, "structure_is_from": "the Materials Project"}], "energy_above_that_mixture_meV_per_atom": -8}, "measured": ["Measured at an unlisted temperature: a = 7.862 Å, b = 5.328 Å, c = 7.406 Å and β = 101.65° (Journal of Chemical Research (Synopsis), page 213, 1979; COD 1536792). The relaxed volume is 1.9% smaller. In the measured cell, the relaxed fractional coordinates put every atom within 0.14 Å of its measured place.", "Measured: volume 12.66 Å³/atom (diffraction)."], "structure": {"cell": {"a": 7.785, "b": 5.287, "c": 7.363, "beta": 100.58}, "sites": [["Na", "4e", 0.1404, 0.219, 0.3863], ["Cr", "4e", 0.3316, 0.7408, 0.2011], ["F", "4e", 0.1269, 0.5491, 0.188], ["F", "4e", 0.1966, 0.0225, 0.1226], ["F", "4e", 0.333, 0.6362, 0.95], ["F", "4e", 0.4547, 0.0685, 0.7964]], "relaxed_in": "r²SCAN+U (U = 1 eV on Cr)", "before_relaxation": {"source": "a measured one from the Crystallography Open Database", "space_group": "P2_1/c", "cell": {"a": 7.862, "b": 5.328, "c": 7.406, "beta": 101.65}, "sites": [["Na", "4e", 0.1314, 0.2216, 0.3925], ["Cr", "4e", 0.33, 0.7442, 0.2029], ["F", "4e", 0.1334, 0.5407, 0.1876], ["F", "4e", 0.1861, 0.0159, 0.1294], ["F", "4e", 0.3314, 0.6504, 0.9534], ["F", "4e", 0.4661, 0.0519, 0.7904]]}}, "notes_on_the_results": {"notes": ["Through its 7 F, Na shares edges with 3 Na and 3 Cr, and corners with 2 Na and 3 Cr. Through its 6 F, Cr shares edges with 3 Na, and corners with 3 Na and 4 Cr (Cr–F–Cr 143 to 144°).", "Another structure of this formula, in space group P2_1/c too but with its atoms arranged differently, lies 10 meV per atom above the crystal.", "The relaxed crystal is itself among the listed phases, one from the Materials Project, and the Materials Project or the COD lists a sample in its space group.", "In rougher runs, whose k-points may differ, another magnetic order lies only 2.3 meV per Cr above the one that is given, and has a gap in r²SCAN+U that is about 0.4 eV narrower.", "Occupations of the d shells' natural orbitals, out of 1 for each spin, with U = 1 eV on Cr: Cr, majority 0.97 × 3, 0.25, 0.22 and minority 0.20, 0.18, 0.09 × 2, 0.08.", "The band gap is indirect, from the zone-boundary point k = (0.5, 0.5, 0) to Γ. The least direct gap lies at a point near k = (0.5, 0.4, 0). Here k is in the reciprocal axes of the conventional cell."]}, "run_times": {"relaxation_and_ground_state": ["The learned potential PET-OMat, first guess at the structure, which DFT may not use (24 atoms): 12 s on 4 vCPUs (AMD EPYC).", "r²SCAN+U single point, 7 runs (24 atoms): from 17 s (32 k-points, light settings) to 34 s (32 k-points, spin-polarised) on 4 vCPUs (AMD EPYC), summing to 3.1 min.", "r²SCAN+U single point, 14 runs (spin-polarised): from 10 s (48 atoms, 18 k-points, light settings) to 50 s (24 atoms, 128 k-points) on 16 vCPUs (AMD EPYC), summing to 4.0 min.", "r²SCAN+U relaxation (24 atoms, 32 k-points, spin-polarised, 7 steps): 18 s on 16 vCPUs (AMD EPYC).", "r²SCAN+U single point with band energies, 2 runs (24 atoms, 128 k-points, spin-polarised): 32 s (bands at 66 k-points) and 46 s (bands at 133 k-points) on 16 vCPUs (AMD EPYC).", "Together these used 1.7 vCPU-hours."]}}